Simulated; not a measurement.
{"formula": "La2CdCl8", "space_group": "C2/m", "property": "one free layer's structure and bands, and the energy to peel it off the crystal", "method": {"name": "r²SCAN+rVV10, with HSE06 for the gap that is marked so", "program": "dft", "known_error": "In our tests its exfoliation energies lay within the wide scatter of measurements for three crystals and 35% under the one measurement for a fourth, the gaps of 11 monolayers were on average a fifth narrower than tunnelling spectra give on a substrate (which itself narrows them), and the ionisation energies of three dichalcogenides were within 0.15 eV of the usual values on a substrate, so that with the narrow gaps their affinities came out 0.4 to 0.6 eV too large, while wide-gap BN's ionisation energy was 1.5 eV too small. Those tests were all without HSE06."}, "notes": ["Here k is in the reciprocal vectors of the layer's cell.", "The layer's values leave out spin–orbit coupling.", "The shortest contact between the crystal's layers is Cl–Cl.", "The layer was relaxed with about 14 Å of vacuum between its images, keeping its symmetry, and wasn't tested for distortions or unstable vibrations. Its cell is converged to about 0.3% by its stress, with any steps made between relaxations in fixed cells.", "The space group and the ground state are the bulk crystal's, as are the sizes of the errors in the later notes, though their warnings about the method hold for the layer too.", "The remaining notes are on the crystal's structure and ground state.", "The gap of a halide in r²SCAN+rVV10 is typically 25 to 35% too narrow, by our tests."], "caution": "Some of these results are doubtful; see the notes after them.", "structure": {"free_layer": {"layer_group_in_its_standard_setting": "c2/m11", "cell": {"a": 4.048, "b": 12.248, "gamma": 99.51}, "columns": ["element", "x", "y", "height_Å"], "atoms": [["La", 0.659, 0.3179, -0.111], ["La", 0.341, 0.6821, 0.111], ["Cd", 0.0, 0.0, 0.0], ["Cl", 0.1595, 0.3191, -2.003], ["Cl", 0.9072, 0.8145, -1.356], ["Cl", 0.5457, 0.0914, -1.326], ["Cl", 0.7738, 0.5476, -1.254], ["Cl", 0.2262, 0.4524, 1.254], ["Cl", 0.4543, 0.9086, 1.326], ["Cl", 0.0928, 0.1855, 1.356], ["Cl", 0.8405, 0.6809, 2.003]], "relaxed_in": "r²SCAN+rVV10"}, "bulk_crystal": {"cell": {"a": 19.907, "b": 4.072, "c": 7.232, "beta": 92.22}, "sites": [["La", "4i", 0.3419, 0, 0.6782], ["Cd", "2a", 0, 0, 0], ["Cl", "4i", 0.1044, 0, 0.5297], ["Cl", "4i", 0.133, 0, 0.0296], ["Cl", "4i", 0.264, 0, 0.3118], ["Cl", "4i", 0.4889, 0, 0.766]], "relaxed_in": "r²SCAN+rVV10", "starting_structure": "a calculated one from the Alexandria database"}}, "values": {"exfoliation_energy_meV_per_Å2": 11.9, "exfoliation_energy_meV_per_atom": 53, "layer_band_gap_eV": 4.34, "layer_gap_is_direct": null, "layer_least_direct_gap_eV": 4.35, "layer_least_direct_gap_at": "a point near k = (0.17, −0.08)", "layer_band_gap_hse06_eV": 5.31, "layer_ionisation_energy_eV": 7.99, "layer_electron_affinity_eV": 3.65, "layer_magnetic_order": "none", "layer_thickness_between_outermost_nuclei_Å": 4.01, "layer_strain_when_freed_percent": {"least": -0.6, "greatest": 0.0}, "layer_spacing_in_the_crystal_Å": 5.96, "shortest_contact_between_layers_Å": 3.56}, "ground_state": {"method": "r²SCAN+rVV10", "program": "dft", "energy_above_hull_meV_per_atom": 55, "magnetic_order": "none"}, "notes_on_the_results": {"notes": ["The layer's gap comes out indirect, with its valence top at a point near k = (0.13, −0.07) and its conduction bottom at a point near k = (0.3, 0.35), but by under 0.1 eV, too little for the method to settle.", "In HSE06, by the DFT code, at the same positions and without spin–orbit coupling, the layer's gap is 5.31 eV, indirect by 0.11 eV. The crystal's gap in HSE06 is 5.21 eV."]}, "run_times": {"this_property": ["r²SCAN+rVV10 single point, 11 runs (11 atoms): from 14 s to 22 s (both of those: 60 k-points) on 4 vCPUs (Intel Xeon), summing to 3.1 min.", "r²SCAN+rVV10 single point (11 atoms, 60 k-points): 10 s on 16 vCPUs (Intel Xeon).", "r²SCAN+rVV10 relaxation in a fixed cell, 4 runs (11 atoms, 12 k-points, cell with vacuum): from 8 s (4 steps) to 20 s (5 steps) on 16 vCPUs (Intel Xeon), summing to 54 s.", "r²SCAN+rVV10 single point with band energies, 3 runs (11 atoms, 12 k-points, cell with vacuum): from 15 s (bands at 38 k-points) to 29 s (bands at 63 k-points) on 16 vCPUs (Intel Xeon), summing to 72 s.", "HSE06 single point with band energies (11 atoms, 10 k-points, bands at 3 k-points, cell with vacuum): 24 s on 32 vCPUs (Intel Xeon).", "HSE06 single point with band energies (11 atoms, 25 k-points, bands at 3 k-points): 14 s on 16 vCPUs (Intel Xeon).", "Together these used 65 vCPU-minutes."]}}